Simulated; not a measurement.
{"formula": "Ti2Te3", "space_group": "R-3", "property": "surface energy and work function", "of": {"face": "(0 0 0 1)", "terminations": ["Ti, with 3 Te at 1.51 Å, Ti at 3.02 Å and Ti at 3.14 Å beneath it as cut", "3 Te, with Ti at 1.52 Å and Ti at 1.64 Å beneath it as cut"]}, "method": {"name": "r²SCAN+rVV10 on a slab", "program": "dft"}, "notes": ["The cut breaks 7.5 Ti–Te (2.77 Å) and 2.5 Ti–Ti (3.02 Å) bonds per nm², for the two new faces together.", "The slab's two sides differ, so its energy and stress are their means, and any pair of numbers is in the order of the terminations.", "The slab is bare and stoichiometric. A learned potential (PET-OMat) chose its cut and starting positions, from which r²SCAN+rVV10 relaxed it, with its middle held.", "The values leave out spin–orbit coupling.", "The remaining notes are on the crystal's structure and ground state.", "r²SCAN+rVV10 can give a metal moments that are too large, or that the real one lacks, and can choose the wrong order."], "caution": "Some of these results are doubtful; see the notes after them.", "structure": {"cell": {"a": 6.793, "c": 18.864}, "sites": [["Ti", "3a", 0, 0, 0], ["Ti", "3b", 0, 0, 0.5], ["Ti", "6c", 0, 0, 0.1602], ["Te", "18f", 0.0033, 0.3446, 0.9202]], "relaxed_in": "r²SCAN+rVV10", "starting_structure": "a calculated one from the Materials Project", "slab": {"atoms": 20, "thickness_A": 12.6, "surface_cell": {"a": 6.79, "b": 6.79, "gamma": 120.0}}}, "values": {"mean_surface_energy_J_per_m2": null, "work_function_eV": null}, "ground_state": {"method": "r²SCAN+rVV10", "program": "dft", "energy_above_hull_meV_per_atom": 4, "magnetic_order": "ferromagnetic", "kind_of_order_is_decided_in_this_method": false}, "notes_on_the_results": {"notes": ["The slab, or the cell that it's set against, may not have kept the crystal's state of spins and orbitals. So its figures are unreliable, and none is given as a value.", "The remaining notes are on the crystal's structure and ground state.", "The magnetic order is undecided, since the lowest states are too close to rank with confidence."], "on_the_method": {"known_error": "None applies, since it gives no value."}}, "run_times": {"this_property": ["The learned potential PET-OMat, first guess at the structure, which DFT may not use (10 atoms): 14 s on 4 vCPUs (AMD EPYC).", "The learned potential PET-OMat, screening and relaxations of candidate slabs, 4 runs (at most 96 atoms): from 48 s (1 face) to 9.6 min (14 faces) on 16 vCPUs (AMD EPYC), summing to 12 min.", "r²SCAN+rVV10 relaxation in a fixed cell, 4 runs (spin-polarised, cell with vacuum): from 54 s (20 atoms, 36 k-points, 6 steps) to 15 min (50 atoms, 16 k-points, 12 steps) on 16 vCPUs (AMD EPYC), summing to 29 min.", "r²SCAN+rVV10 single point, 8 runs (spin-polarised): from 37 s (20 atoms, 64 k-points, cell with vacuum) to 6.2 min (50 atoms, 30 k-points, cell with vacuum) on 16 vCPUs (AMD EPYC), summing to 25 min.", "Together these used 18 vCPU-hours.", "These runs were for 4 cuts of its faces together."]}}